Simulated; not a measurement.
{"fragment": "Ni(PF3)4", "formula": "NiP4F12", "covered_by": "I*, 6 in the cell, or 3.9 a nm²", "face": "NiSi(111)", "about": "Part of a network of reactions for the thermal atomic layer deposition of NiSi on itself. The slab was cut from the crystal at rev-vdW-DF2's lattice (a = 5.156, b = 3.364, c = 5.600 Å), and is 8.2 Å thick, with its lowest 57% of atoms held and Ni and Si outermost. In rev-vdW-DF2 it had the lowest surface energy, by only 1 to 3%, of 39 endings of 9 low-index faces that aren't polar, each in its smallest cell, at chemical potentials midway between those of the film's equilibria with its two neighbouring solids. In rev-vdW-DF2's tests of this slab with Cl, CO and an adatom, a finer k-mesh than the energies' moved an energy of adsorption by up to 0.01 eV (0.8%), a wider cell (where the site was the same) by 0.009 eV (0.7%), and more held layers by 0.03 eV (2.3%), where the percentages are of those energies' mean size.", "method": "Plane-wave PAW DFT in our DFT code. rev-vdW-DF2 made the structures and vibrations, from starts that learned potentials proposed, and r²SCAN+rVV10, optB88-vdW and RPBE are single points on those structures. optB88-vdW is close kin to rev-vdW-DF2, so their agreement shows little. RPBE has no dispersion, so it binds large fragments too weakly, to the slab and to each other. A star marks what is adsorbed. Energies are electronic, with no zero-point energy unless they say so. PET-MAD ran with D3 dispersion. The slab is Ni56Si64, with its lowest 68 atoms held, in a cell of 1.54 nm² by 30 Å, with a dipole correction. Its k-mesh is 2×2 shifted for structures and 3×3 shifted for energies, which are extrapolated from a Gaussian smearing of 0.2 eV. Each energy had a search for lower electronic states. rev-vdW-DF2's also tested for a magnet, and the other methods have spin only where it found one. In a bond or a structure the slab's atoms are marked (s) and the layer's (l), and z is from the slab's highest atom under the layer alone. Atoms count as bonded within 1.22 times the sum of their covalent radii plus 0.1 Å, and hollows of different stacking aren't told apart. Wavenumbers are with the slab held still, so by the reduced mass the stretch of a bond to one of its atoms is too low, by up to about half where that atom is much the lighter. The layer is held still too, so the stretch of a heavy atom's bond to one of its light atoms can be several times too low. The layer's copies are spectators, and whatever the equation names is added to them. Every structure has that same count, which stay whole on the slab but are arranged anew, and its energy is taken against the layer alone, as its own search arranged it, which needn't be the lowest way. What is added can squeeze the spectators into the rest of a small cell, which can cost more than on a wide face at this coverage. Only a metal atom that is added, bare or in a complex, may bond to spectators, and not if one of its ligands is their like. Any other bond to one counts as another species, and so as another step. Whether such a layer would form, or last at a process's temperature, isn't tested here.", "the_layer_alone_in_rev-vdW-DF2": {"copies_by_their_bonds": {"I to 1 Si": 4, "I to 1 Ni and 1 Si": 2}}, "known_errors": ["Against 9 binding energies of H, O and small molecules on Ru, Rh and Ir, derived from measurements, the mean absolute error was 0.33 eV (29% of the mean size) in rev-vdW-DF2, 0.49 (43%) in r²SCAN+rVV10, 0.33 (29%) in optB88-vdW and 0.29 (25%) in RPBE. In rev-vdW-DF2, all of them were too strong. RPBE's error is mostly that of NH₃ and two alkanes, which it binds too weakly or not at all. In rev-vdW-DF2, 7 differences between them of over 0.2 eV (0.61 on average) were 25% off, and 100% had the right sign. So rev-vdW-DF2 missed our pass mark (0.2 eV and 25%, with differences under 50% off and 85% right in sign). Trends between faces are barely tested. No measured case had a halogen, a precursor or a large ligand, or was on Mo or a compound.", "In all 26 whole reactions that were checked against tabulated enthalpies (of metal halides, carbonyls and RuO₄), all four methods put the way from the gaseous precursor to the film too far uphill, by a mean 1.6 to 1.9 eV a molecule (47% to 57% of the mean size). Their spread doesn't show this error, and how it's shared among the steps is unknown.", "That check is of clean faces. Among spectators only two values were checked, water's binding among O on Ru and CO's barrier to burning among O on Rh (with 0.44 of a layer, against the measured 0.5), and the mean absolute error was 0.18 eV (20% of the mean size) in rev-vdW-DF2, 0.33 (37%) in r²SCAN+rVV10, 0.18 (21%) in optB88-vdW and 0.27 (30%) in RPBE. These are too few for a pass.", "A lower arrangement may exist. A fragment that is no step's reactant has seldom had such a start.", "Of 161 random states and tops on covered faces, a search twice as long from another seed found one lower by over 0.1 eV for 29 (18%), by 1.12 eV at most, and only a higher one for 25. It found one for 1 of the 2 that had none.", "In 14 random cases with no spin in the narrower cells, VASP's r²SCAN+rVV10 gave the saddles' heights over their two ends within 0.008 eV of this program's on average (1.0% of their mean size), and 0.04 eV at worst."], "search": "The learned potential PET-MAD relaxed 56 starts, and then 48 changes to the lowest. The starts brought the free molecule down onto the layer or into a hole in it, or took its poses from the clean face, so a lower form may lie behind a barrier. Another learned potential relaxed the lowest again. DFT relaxed 4 of the proposed structures.", "reaction": "Ni(PF3)4(g) → Ni(PF3)4*", "its_energy_eV": {"covered": {"rev-vdW-DF2": -0.54, "r²SCAN+rVV10": -0.66, "optB88-vdW": -0.79, "RPBE": 0.3, "range": "1.09 eV, 190% of their mean size (0.25 eV without RPBE)", "signs": "differ, but only by RPBE's"}, "clean": {"rev-vdW-DF2": -0.53, "r²SCAN+rVV10": -0.63, "optB88-vdW": -0.73, "RPBE": 0.25}}, "rise_from_the_clean_face_eV": {"rev-vdW-DF2": -0.01, "r²SCAN+rVV10": -0.03, "optB88-vdW": -0.05, "RPBE": 0.05, "range": "0.10 eV, of values near zero (0.04 eV without RPBE)", "signs": "differ, but only by RPBE's"}, "in_rev-vdW-DF2": {"bonded": "it lies clear of the slab", "bonded_on_the_clean_face": "no bond to the slab", "bonds_to_the_slab_Å": "none, and the nearest contact is 3.29 Å", "own_bonds_Å": {"Ni1–P3": 2.1, "F2–P3": 1.58, "P3–F4": 1.58, "P3–F5": 1.58, "Ni1–P7": 2.1, "F6–P7": 1.58, "P7–F8": 1.58, "P7–F9": 1.58, "Ni1–P11": 2.1, "F10–P11": 1.58, "P11–F12": 1.58, "P11–F13": 1.58, "Ni1–P15": 2.1, "F14–P15": 1.58, "P15–F16": 1.58, "P15–F17": 1.58}, "bader_charge_e": -0.1, "bader_charges_e": {"Ni1": -0.01, "F2": -0.82, "P3": 2.37, "F4": -0.8, "F5": -0.8, "F6": -0.79, "P7": 2.38, "F8": -0.79, "F9": -0.79, "F10": -0.79, "P11": 2.38, "F12": -0.8, "F13": -0.79, "F14": -0.8, "P15": 2.36, "F16": -0.8, "F17": -0.82}, "work_function_eV": {"the_layer_alone": 4.93, "with_it": 4.97}, "wavenumbers_cm-1": "9 10 15 16 20 23 24 28 38 46 50 53 56 58 65 153 154 155 189 202 204 204 205 206 311 315 317 336 337 340 354 356 359 361 362 478 483 485 497 790 800 803 813 818 821 827 833 837 844 846 897", "to_the_nearest_spectators_Å": ["F16–I(l) 3.60", "F5–I(l) 3.72", "F12–I(l) 3.74"], "structure_Å": "Ni1 0.00 0.00 5.44; F2 0.76 -1.62 2.78; P3 0.87 -1.57 4.35; F4 0.40 -3.05 4.65; F5 2.42 -1.81 4.48; F6 1.03 1.86 7.80; P7 1.46 0.81 6.71; F8 2.29 -0.15 7.64; F9 2.66 1.62 6.08; F10 -2.23 0.14 7.70; P11 -1.58 -0.76 6.58; F12 -2.91 -1.21 5.85; F13 -1.36 -2.06 7.44; F14 -0.01 2.91 4.13; P15 -0.76 1.53 4.23; F16 -2.20 2.10 4.59; F17 -1.00 1.30 2.68; I(l) -4.58 1.29 2.01; I(l) 4.24 -4.27 2.36; I(l) -2.91 -2.28 2.27"}, "run_times": ["a search for a fragment's layers with the learned potential PET-MAD (136 atoms): 3,030 s on 16 vCPUs (AMD EPYC).", "anneals by molecular dynamics, and relaxations with a learned potential, and not DFT (126 atoms): 107 s on one shared H100.", "relaxations with a learned potential, and not DFT, 2 runs (126 to 143 atoms): 1 to 3 s each on one shared H100.", "rev-vdW-DF2 relaxation of a slab in our DFT code, 8 runs (126 to 143 atoms): 106 to 1,105 s each on 16 vCPUs (AMD EPYC, Intel Xeon).", "rev-vdW-DF2 single point on a slab in our DFT code, with a search for lower electronic states, 4 runs (126 to 143 atoms): 74 to 2,286 s each on 16 vCPUs (AMD EPYC, Intel Xeon).", "a search for a fragment's poses with the learned potential PET-MAD (137 atoms): 1,362 s on 16 vCPUs (AMD EPYC).", "a search for a fragment's poses among spectators with the learned potential PET-MAD (143 atoms): 850 s on 16 vCPUs (AMD EPYC).", "r²SCAN+rVV10 single point on a slab in our DFT code, with a search for lower electronic states, 2 runs (126 to 143 atoms): 509 to 1,186 s each on 16 vCPUs (Intel Xeon).", "optB88-vdW single point on a slab in our DFT code, with a search for lower electronic states, 2 runs (126 to 143 atoms): 103 to 275 s each on 16 vCPUs (AMD EPYC, Intel Xeon).", "RPBE single point on a slab in our DFT code, with a search for lower electronic states, 2 runs (126 to 143 atoms): 74 to 240 s each on 16 vCPUs (AMD EPYC, Intel Xeon).", "rev-vdW-DF2 force constants of an adsorbate by finite differences in our DFT code, 3 runs (143 atoms): 835 to 1,908 s each on 16 vCPUs (AMD EPYC, Intel Xeon)."]}